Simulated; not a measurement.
{"formula": "AlVMoO6", "space_group": "P4_2nm", "property": "lattice thermal conductivity", "of": {"temperature_K": 600}, "method": {"name": "the phonons' Boltzmann equation with three-phonon, four-phonon and isotope scattering but none by spins, and wave-like tunnelling between branches, on forces from r²SCAN+U", "program": "The DFT code, phono3py 4.13 and FourPhonon 1.3, with our own scripts for the force constants", "known_error": "In our test of r²SCAN near 300 K on 7 crystals with such strongly damped phonons, it was typically a factor of 1.4 from the measured value, and mostly too low. None of those was a metal or a magnet, or held hydrogen."}, "notes": ["The crystal is taken as perfectly ordered, and any mixing of its elements on one kind of site, as in a solid solution, would usually lower the conductivity, and greatly if their masses differ widely.", "The conductivity is a mean over directions, for the perfect lattice as it is at 0 K, whether or not that survives to this temperature.", "The force constants were fitted to the forces in 78 randomly displaced supercells, with Born charges found by perturbation theory with PBEsol+U, on the crystal as relaxed in that, with a U of 4.38 eV on Mo and 2.4 eV on V.", "The forces are those of the antiferromagnetic state that was calculated, at 0 K. Heat that the spins carry is left out, and so is their scattering of phonons. That scattering would lower the lattice's part, above all where the spins are disordered. In our test at 300 K, MnF₂, MnO and MnTe, and NiO and Fe₂O₃ with a U, came out at 0.7 to 1.4 times their measured conductivities, but Cr₂O₃ at 3.4 times.", "The strongest bonds set the cubic forces' share, which says little of a loosely held atom.", "The carriers' medians are weighted by the heat that each mode carries, and that of the free path needn't be the product of the other two. These medians follow whichever modes still carry the heat, so more scattering can raise them.", "Branches are counted from the lowest at each wavevector.", "The phonons' mesh has 405 wavevectors, and a listed mode's share of the heat is that of all its equivalent wavevectors together. The modes nearest Γ also stand for the longer waves that the mesh misses, so their shares, and those of the lowest frequencies, depend on the mesh. The four-phonon rates are sampled at random, so the lifetime and share of a mode that is scattered mostly that way can be far off.", "Tunnelling between branches is in the conductivity, and is left out of the shares of the heat and of the medians.", "The heat capacity and the diffusivity too are the vibrations' alone.", "Wavevectors q are in the reciprocal axes of the conventional cell.", "The remaining notes are on the crystal's structure and ground state.", "The gap in r²SCAN+U may be too narrow, but a U on Mo or W can also open a gap in a crystal that is really a metal.", "r²SCAN+U can choose the wrong magnetic order, or give one to a crystal that really has none.", "A U can give moments to a compound with one d electron that really has none, as it does the metal SrVO₃, and VO₂, whose ions really pair."], "caution": "Some of these results are doubtful; see the notes after them.", "values": {"conductivity_W_per_m_K": 3.9, "conductivity_by_axis_W_per_m_K": {"a": 3.8, "b": 3.8, "c": 3.9}, "isotopically_pure_conductivity_W_per_m_K": 3.9, "conductivity_in_100_nm_grains_W_per_m_K": 3.3, "frequency_below_which_heat_is_carried_in_100_nm_grains_cm-1": {"50%": 131, "90%": 332}, "percent_of_heat_by_the_lowest_three_branches_in_100_nm_grains": 51, "lattice_thermal_diffusivity_mm2_per_s": 1.0, "isochoric_heat_capacity_MJ_per_m3_K": 3.79, "heat_carriers": {"median_free_path_nm": 11, "median_speed_km_per_s": 4.3, "median_lifetime_ps": 1.8, "percent_of_heat_capacity_that_carries_half_the_heat": 0.42}, "frequency_below_which_heat_is_carried_cm-1": {"50%": 96, "90%": 300}, "percent_of_heat_by_frequency_cm-1": {"0 to 50": 15, "50 to 100": 38, "100 to 150": 14, "150 to 200": 12, "200 to 250": 5, "250 to 300": 5, "300 to 350": 3, "350 to 400": 3, "over 400": 4}, "percent_of_heat_by_branch": {"1": 25, "2": 13, "3": 22, "4": 6, "5": 10, "6": 3, "7 to 54": 22}, "modes_that_carry_the_most_heat": [{"branch": 3, "at": "q = (1/9, 0, 0)", "equivalent_wavevectors": 4, "frequency_cm-1": 68, "speed_km_per_s": 8.1, "lifetime_ps": 6.4, "percent_of_heat": 7.2}, {"branch": 1, "at": "q = (1/9, 0, 0)", "equivalent_wavevectors": 4, "frequency_cm-1": 43, "speed_km_per_s": 4.9, "lifetime_ps": 14, "percent_of_heat": 5.8}, {"branch": 1, "at": "q = (1/9, 0, 1/5)", "equivalent_wavevectors": 8, "frequency_cm-1": 50, "speed_km_per_s": 4.3, "lifetime_ps": 11, "percent_of_heat": 5.7}, {"branch": 3, "at": "q = (0, 0, 1/5)", "equivalent_wavevectors": 2, "frequency_cm-1": 68, "speed_km_per_s": 9.0, "lifetime_ps": 8.1, "percent_of_heat": 4.9}, {"branch": 1, "at": "q = (1/9, 1/9, 0)", "equivalent_wavevectors": 4, "frequency_cm-1": 42, "speed_km_per_s": 3.3, "lifetime_ps": 20, "percent_of_heat": 3.1}, {"branch": 3, "at": "q = (1/9, 0, 1/5)", "equivalent_wavevectors": 8, "frequency_cm-1": 99, "speed_km_per_s": 7.7, "lifetime_ps": 1.8, "percent_of_heat": 3.0}, {"branch": 2, "at": "q = (0, 0, 1/5)", "equivalent_wavevectors": 2, "frequency_cm-1": 39, "speed_km_per_s": 5.1, "lifetime_ps": 16, "percent_of_heat": 3.0}, {"branch": 1, "at": "q = (0, 0, 1/5)", "equivalent_wavevectors": 2, "frequency_cm-1": 39, "speed_km_per_s": 5.1, "lifetime_ps": 16, "percent_of_heat": 3.0}], "heat_capacity_weighted_anharmonic_linewidth_percent_of_frequency": 7.8, "cubic_forces_at_classical_thermal_displacements_percent_of_harmonic": 19, "four_phonon_percent_of_heat_carrying_phonons_scattering": 17, "tunnelling_percent_of_conductivity": 33}, "structure": {"cell": {"a": 4.471, "c": 8.946}, "sites": [["Al", "2a", 0, 0, 0], ["V", "2a", 0, 0, 0.3374], ["Mo", "2a", 0, 0, 0.6648], ["O", "4c", 0.1976, 0.1976, 0.1626], ["O", "4c", 0.2016, 0.2016, 0.8382], ["O", "4c", 0.2036, 0.2036, 0.4971]], "relaxed_in": "r²SCAN+U (U = 1 eV on V and 2.7 eV on Mo)", "starting_structure": "a calculated one from the Alexandria database"}, "ground_state": {"method": "r²SCAN+U", "program": "dft", "energy_above_hull_meV_per_atom": 21, "magnetic_order": "antiferromagnetic"}, "notes_on_the_results": {"notes": ["The conductivity would be 15% higher without four-phonon scattering, and unchanged in the relaxation-time approximation.", "Our own correction for the longest sound waves, which phono3py's mesh samples poorly, gives 12% of the conductivity.", "The grains' walls are taken to scatter every phonon. The conductivity in grains includes 1.3 W/(m K) of tunnelling, which was calculated again with the walls' scattering added to the modes' widths.", "Tunnelling isn't calculated again for the mean values without four-phonon scattering and with one isotope of each element, but is held at 1.3 W/(m K).", "By the fitted force constants, the lowest optical mode at Γ is 106 cm⁻¹, moving the atoms mostly perpendicular to c, with 63% of its kinetic energy on Mo and 34% on V; and the lowest mode of the waves that double the cell, at A, is 73 cm⁻¹, moving the atoms mostly perpendicular to c, with 53% of its kinetic energy on Mo and 34% on V. A mode can be low because its atoms are heavy, so these shares needn't show which atom is held most loosely. But a separate calculation by frozen waves gave 56 cm⁻¹ for the lowest mode of the waves that double the cell. So at least one of the two calculations is off there, and the conductivity may be too.", "At 600 K its phonons are strongly damped. Heat then also shifts their frequencies, which is left out, and can change the value by a third or more.", "A separate calculation of its harmonic spectrum, by frozen waves, found no imaginary mode at its own wavevectors."]}, "run_times": {"this_property": ["Drawing of randomly displaced supercells: 2 s on 4 vCPUs (Intel Xeon).", "r²SCAN+U single point, 82 runs (spin-polarised): from 19 s (54 atoms, 12 k-points) to 2.6 min (90 atoms, 3×3×3 k-mesh) on 16 vCPUs, summing to 62 min.", "PBEsol+U single point, 5 runs (18 atoms, spin-polarised): from 11 s (36 k-points, light settings) to 40 s (216 k-points) on 4 vCPUs (AMD EPYC), summing to 95 s.", "PBEsol+U search for the lowest filling of the orbitals, 2 runs (18 atoms, spin-polarised, light settings): 11 s (18 k-points) and 51 s (16 k-points) on 4 vCPUs (AMD EPYC).", "PBEsol+U relaxation (18 atoms, 75 k-points, spin-polarised, 5 steps): 11 s on 16 vCPUs (AMD EPYC).", "PBEsol+U single point with band energies, 3 runs (18 atoms, 216 k-points, spin-polarised): from 21 s (bands at 68 k-points) to 24 s (bands at 67 k-points) on 16 vCPUs (AMD EPYC), summing to 69 s.", "PBEsol+U single point with band energies (18 atoms, 216 k-points, bands at 10 k-points, spin-polarised): 36 s on 4 vCPUs (AMD EPYC).", "PBEsol+U DFPT permittivity and Born charges with their ground state (18 atoms, 128 k-points, further k-points of its own for the field's response, spin-polarised): 53 s on 16 vCPUs (AMD EPYC).", "phono3py and FourPhonon, phonon Boltzmann transport with three-phonon scattering and randomly sampled four-phonon processes, after a fit of force constants to given forces (18 atoms, 405 three-phonon q-points): 3.0 min on 16 vCPUs (AMD EPYC).", "Together these used 18 vCPU-hours."]}}